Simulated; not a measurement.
{"formula": "NbOF3", "space_group": "Cmcm", "property": "point defect", "of": {"defect": "F on O's site"}, "method": {"name": "HSE06 supercell at one k-point, with the atoms held where r²SCAN+rVV10 left them after a search in PBEsol, and corrected for its size", "program": "VASP 6.6.1, with our DFT code for the band gap and the permittivities, and pydefect 0.10.1 for the correction"}, "notes": ["Charges from +1 to −1 were calculated, in a supercell of 80 atoms whose images lie 11.1 Å apart. There, at one mean-value k-point, away from Γ, VASP relaxed nine defect structures with PBEsol, and then, with r²SCAN+rVV10, the best at each charge that the defect held. A relaxation stops, often at its first step in the second functional, once it is predicted to gain under 4 meV more in the first or 8 meV in the second, and that gain is counted. One that runs out of steps may have up to 50 meV left. The size correction (after Kumagai and Oba) uses a static permittivity of 5 to 161 by axis.", "Only the nearest neighbours are listed, so longer bonds may be left out.", "In such a compound of Nb, HSE06's gap may be too wide as well as too narrow, and the levels' depths err with it.", "The remaining notes are on the crystal's structure and ground state.", "In a wide-gap oxide of Ti, V, Nb, Ta, Mo or W, the gap in r²SCAN+rVV10 is typically 0 to 15% below the measured edge of absorption, by our tests."], "caution": "Some of these results are doubtful; see the notes after them.", "values": {"host_band_gap_eV": 4.04, "stable_charges": [1, 0], "further_charges_may_be_stable": true, "transition_levels": [{"charges": "+1/0", "above_valence_band_eV": null, "below_conduction_band_eV": null}]}, "structure": {"cell": {"a": 8.184, "b": 5.575, "c": 5.615}, "sites": [["Nb", "4c", 0, 0.2236, 0.25], ["O", "4a", 0, 0, 0], ["F", "4b", 0, 0.5, 0], ["F", "8g", 0.224, 0.2902, 0.25]], "relaxed_in": "r²SCAN+rVV10", "starting_structure": "a calculated one from the Open Quantum Materials Database"}, "ground_state": {"method": "r²SCAN+rVV10", "program": "our DFT code", "energy_above_hull_meV_per_atom": 0, "magnetic_order": "none"}, "notes_on_the_results": {"notes": ["VASP then ran HSE06 on three of the defect's structures and on the perfect cell, with the atoms held. Those are the states that were stable in r²SCAN or might become so, and the hybrid hasn't tested any other charge. The valence-band top is the perfect cell's highest level, moved by r²SCAN's step from its k-point to the true top, and the gap of 4.0 eV is HSE06's by our DFT code.", "As the Fermi level rises through the gap, the defect's charge goes from +1 to 0. (+1/0) isn't settled: at a charge of 0, the study in r²SCAN, with self-interaction taken out, traps its electron, and the hybrid binds it less than that study does, and by under 0.6 eV if at all, on a structure from that study. It isn't known whether the defect can turn negative.", "Counting from the valence-band top, the study from r²SCAN+rVV10's energies, in the same gap, has (+1/0) at 3.55 eV. That study's energy at a charge of 0 isn't plain r²SCAN's, whose self-interaction tends to spread a carrier. The trapped electron's energy is taken from its orbital, as calculated in the same structure without that carrier. Not all of that study's levels are settled.", "At a charge of +1, it has 2 Nb at 2.01 Å, where O had 2 Nb at 1.88 Å.", "With self-interaction taken out, the study in r²SCAN traps an electron 0.49 eV from the conduction-band bottom, at a charge of 0. Methods can differ by half an eV or more on such a carrier, even on one structure.", "At a charge of −1 the extra electrons spread widely from each of the search's usual starting structures that settled in PBEsol, whose conduction band lies too low. So three distorted starting structures were relaxed again at a k-point where that band lies 0.74 eV higher. None gave a settled structure with those electrons localised in the gap. A DX centre isn't ruled out.", "These further numbers aren't settled. A state at a charge of 0 isn't counted, since a carrier is bound less than in r²SCAN with its self-interaction taken out. If it is counted, then by HSE06's own states, at +1 and 0, (+1/0) lies 0.22 eV below the conduction-band bottom.", "No starting structure put a second electron into the first one's distortion, so a state with two may lie lower than any here, which would deepen its level or add one."], "on_the_method": {"known_error": "This sort of defect wasn't checked systematically, but donors' levels deeper than 0.1 eV were 0.3 eV from measured ones on average, and anion vacancies' 0.5 eV."}}, "run_times": {"this_property": ["Our DFT code, r²SCAN single point, 2 runs (10 atoms): 5 s (72 k-points) and 8 s (300 k-points) on 4 vCPUs (AMD EPYC).", "Our DFT code, r²SCAN single point with band energies, 2 runs (10 atoms, 72 k-points): 7 s (bands at 4 k-points) and 9 s (bands at 92 k-points) on 4 vCPUs (AMD EPYC).", "Our DFT code, HSE06 single point (10 atoms, 48 k-points): 16 s on 16 vCPUs (AMD EPYC).", "Our DFT code, r²SCAN single point with band energies (10 atoms, 180 k-points, bands at 4 k-points): 6 s on 4 vCPUs (AMD EPYC).", "Our DFT code, r²SCAN DFPT Γ-point phonons, permittivity and Born charges with their ground state (10 atoms, 72 k-points, further k-points of its own for the field's response): 31 s on 16 vCPUs (AMD EPYC).", "pydefect, finite-size charge corrections, 13 runs: 2 to 3 s each on 4 vCPUs, summing to 29 s.", "Its runs, timed or not, include those on the perfect crystal, and the semilocal search for the defect's structures."]}}